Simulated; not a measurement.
{"series": "The antiphase boundary on (1 1 0) in zinc-blende AlAs, by normal strain", "what_changes": "the normal strain", "about": "These values are gathered from the members' own records, and the series may have further members that aren't given here. A pair of members is compared in the methods that have both. The methods disagree on it if two put it in opposite orders, each by more than any stated margin, and it's otherwise too close to tell if one is within that margin. Signs are counted likewise. A percentage is null where the mean size is within the margin. Agreement between methods doesn't show that they're right.", "quantities": [{"quantity": "the fault's energy, in mJ/m²", "methods_and_checks": [{"for": ["−3% of normal strain", "+3% of normal strain"], "about": "r²SCAN relaxed a member in the DFT code, with plane waves and PAW, and any other functional is a single point on that structure, scaled to its own volume but for HSE06 and TASK. The strain lies along the normal, with the plane's lattice held, and the crystal free to shear. Every functional's energy is at r²SCAN's constant normal stress, and counts the work done against that, which is most of the strain's effect, so their agreement on it says little. Boundaries of this sort haven't been checked against measurements. The effect of strain or of carriers hasn't been checked against measurements."}, {"for": ["none"], "about": "r²SCAN relaxed a member in the DFT code, with plane waves and PAW, and any other functional is a single point on that structure, scaled to its own volume but for HSE06 and TASK. Boundaries of this sort haven't been checked against measurements."}], "members": [{"member": "−3% of normal strain", "r2SCAN": 1021.0, "HSE06": 969.0, "PBEsol": 892.0, "LDA": 927.0}, {"member": "none", "r2SCAN": 978.0, "HSE06": 927.0, "PBEsol": 852.0, "LDA": 886.0}, {"member": "+3% of normal strain", "r2SCAN": 935.0, "HSE06": 886.0, "PBEsol": 810.0, "LDA": 844.0}], "agreement": {"margin": 2.0, "all methods": {"on_each_member's_sign": {"agree": 3, "disagree": 0}, "on_each_pair's_order": {"agree": 3, "disagree": 0}}, "HSE06 against r2SCAN": {"on_each_member's_sign": {"agree": 3, "disagree": 0}, "on_each_pair's_order": {"agree": 3, "disagree": 0}, "mean_difference": -50.7, "mean_absolute_difference_as_percent_of_the_mean_size": 5.2, "mean_absolute_difference_in_changes_between_members_as_percent_of_their_mean_size": 3.5}, "PBEsol against r2SCAN": {"on_each_member's_sign": {"agree": 3, "disagree": 0}, "on_each_pair's_order": {"agree": 3, "disagree": 0}, "mean_difference": -127.0, "mean_absolute_difference_as_percent_of_the_mean_size": 13.0, "mean_absolute_difference_in_changes_between_members_as_percent_of_their_mean_size": 4.7}, "LDA against r2SCAN": {"on_each_member's_sign": {"agree": 3, "disagree": 0}, "on_each_pair's_order": {"agree": 3, "disagree": 0}, "mean_difference": -92.3, "mean_absolute_difference_as_percent_of_the_mean_size": 9.4, "mean_absolute_difference_in_changes_between_members_as_percent_of_their_mean_size": 3.5}}}, {"quantity": "the narrowing of the gap in the repeated cell, in eV", "methods_and_checks": [{"for": ["−3% of normal strain", "+3% of normal strain"], "about": "Repeating the fault confines an edge that it doesn't bind, which lessens a narrowing or makes it negative. A lone fault has no such part. r²SCAN relaxed a member in the DFT code, with plane waves and PAW, and any other functional is a single point on that structure, scaled to its own volume but for HSE06 and TASK. Against 12 measured falls of an exciton's energy at stacking faults, HSE06's narrowing had a median error of 23% (0.03 eV). It was within 15% for six of seven faults in 4H-SiC and 78% too large for the (4,1) fault, and 31 to 52% too small in GaN, ZnO and GaAs. Other boundaries' levels weren't checked. Cells half as long again moved five narrowings by 0.02 eV (14%) on average, and more than doubled 3C-SiC's, which is polar. The effect of strain or of carriers hasn't been checked against measurements."}, {"for": ["none"], "about": "Repeating the fault confines an edge that it doesn't bind, which lessens a narrowing or makes it negative. A lone fault has no such part. r²SCAN relaxed a member in the DFT code, with plane waves and PAW, and any other functional is a single point on that structure, scaled to its own volume but for HSE06 and TASK. Against 12 measured falls of an exciton's energy at stacking faults, HSE06's narrowing had a median error of 23% (0.03 eV). It was within 15% for six of seven faults in 4H-SiC and 78% too large for the (4,1) fault, and 31 to 52% too small in GaN, ZnO and GaAs. Other boundaries' levels weren't checked. Cells half as long again moved five narrowings by 0.02 eV (14%) on average, and more than doubled 3C-SiC's, which is polar."}], "members": [{"member": "−3% of normal strain", "HSE06": 0.503, "r2SCAN": 0.526, "TASK": 0.696}, {"member": "none", "HSE06": 0.559, "r2SCAN": 0.582, "TASK": 0.763}, {"member": "+3% of normal strain", "HSE06": 0.396, "r2SCAN": 0.435, "TASK": 0.62}], "agreement": {"margin": 0.01, "all methods": {"on_each_member's_sign": {"agree": 3, "disagree": 0}, "on_each_pair's_order": {"agree": 3, "disagree": 0}}, "r2SCAN against HSE06": {"on_each_member's_sign": {"agree": 3, "disagree": 0}, "on_each_pair's_order": {"agree": 3, "disagree": 0}, "mean_difference": 0.0283, "mean_absolute_difference_as_percent_of_the_mean_size": 5.8, "mean_absolute_difference_in_changes_between_members_as_percent_of_their_mean_size": 9.8}, "TASK against HSE06": {"on_each_member's_sign": {"agree": 3, "disagree": 0}, "on_each_pair's_order": {"agree": 3, "disagree": 0}, "mean_difference": 0.207, "mean_absolute_difference_as_percent_of_the_mean_size": 42.6, "mean_absolute_difference_in_changes_between_members_as_percent_of_their_mean_size": 19.0}}}]}